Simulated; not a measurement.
{"formula": "TaN", "space_group": "Fm-3m", "property": "the formation energy and the cohesive energy", "method": {"name": "the RPA on formation and cohesion, starting from the crystal as relaxed in r²SCAN", "program": "VASP 6.6.1", "as_run": ["VASP calculated the energy by the RPA, with exact exchange, on r²SCAN's orbitals, for the structure that r²SCAN relaxed, and moved no atom."], "by_quantity": ["formation energy, cohesive energy: RPA"], "in_general": "Exact exchange plus correlation in the random-phase approximation (RPA), on r²SCAN's orbitals, for the relaxed crystal, its elements and most free atoms, without vibrations. It takes metals and magnets. In our tests it missed 41 measured formation enthalpies by 0.05 eV per atom on average, and r²SCAN by 0.07. Twelve light insulators' cohesive energies were 0.1 to 0.4 eV per atom below the measurements in Goldzak et al. (2022). VASP gives the exchange and correlation energies. In a second check, our DFT code repeats them for the crystal and most elements, but no free atom. Our own scripts combine and extrapolate runs with several cutoffs, k-meshes, boxes and frozen cores.", "caveats": ["The error is judged from the changes with the k-mesh and from tests against a second program. The cohesive energy's error also has an allowance for the free atoms, which is largest, and partly a guess, for an open d shell. Both errors leave out the RPA's own error.", "The RPA's orbitals, r²SCAN's and not PBEsol's, were chosen here partly because they matched measured energies and volumes slightly better, in tests that may have included this crystal."]}, "notes": ["VASP calculated the energy by the RPA, with exact exchange, on r²SCAN's orbitals, for the structure that r²SCAN relaxed, and moved no atom.", "The error is judged from the changes with the k-mesh and from tests against a second program. The cohesive energy's error also has an allowance for the free atoms, which is largest, and partly a guess, for an open d shell. Both errors leave out the RPA's own error. The calculations went as far as 216 k-points for TaN, with reduced cutoffs on the finest mesh."], "caution": "Some of these results are doubtful; see the notes after them.", "values": {"formation_energy_by_the_RPA_in_eV_per_atom": -0.94, "cohesive_energy_by_the_RPA_in_eV_per_atom": 7.37}, "structure": {"cell": {"a": 4.396}, "sites": [["Ta", "4a", 0, 0, 0], ["N", "4b", 0.5, 0.5, 0.5]], "relaxed_in": "r²SCAN", "starting_structure": "a calculated one from the Materials Project"}, "notes_on_the_results": {"notes": ["Formation energy by the RPA: −0.94 ± 0.03 eV per atom, from bcc Ta (space group Im-3m) and N₂ molecules, whose energies were found beforehand. Solid Ta is as r²SCAN+rVV10 relaxed it.", "r²SCAN itself gives a formation energy of −0.962 eV per atom. In our tests on six d metals' nitrides with a sound measurement, the RPA came within 0.03 eV per atom for TiN and Mo₂N and bound the others 0.05 to 0.20 too weakly, and r²SCAN missed by 0.01 to 0.19, on either side. In a wider test, of 13, the RPA on r²SCAN's orbitals missed by up to 0.39, and r²SCAN by up to 0.26.", "Cohesive energy by the RPA: 7.37 ± 0.14 eV per atom, from free atoms, without zero-point motion. For comparison, it gives 8.1 ± 0.3 for bcc Ta and 4.77 for N₂ molecules, in eV per atom.", "r²SCAN itself gives a cohesive energy of 7.33 eV per atom. All of these leave out spin–orbit coupling, which lowers a free atom of Ta, whose shell is open. That alone would make a measured cohesive energy lower, by up to about 0.22 eV per atom."], "on_the_method": {"caveats": ["In our tests on six d metals' nitrides with a sound measurement, the RPA came within 0.03 eV per atom for TiN and Mo₂N and bound the others 0.05 to 0.20 too weakly, and r²SCAN missed by 0.01 to 0.19, on either side. In a wider test, of 13, the RPA on r²SCAN's orbitals missed by up to 0.39, and r²SCAN by up to 0.26."], "uncertainty_of_the_calculation": {"formation energy": "0.03 eV per atom", "cohesive energy": "0.14 eV per atom"}}}, "run_times": {"this_calculation": ["Choice of k-meshes: 1 s on 4 vCPUs (AMD EPYC).", "VASP, r²SCAN ground state (2 atoms, 18×18×18 k-mesh): 30 s on 16 vCPUs (Intel Xeon).", "VASP, RPA@r²SCAN total energy with its ground state (2 atoms, 32 k-points, 540 eV cutoff, all bands, 360 eV response cutoff): 66 s on 16 vCPUs (Intel Xeon).", "VASP, RPA@r²SCAN total energy at reduced cutoffs with its ground state, 3 runs (2 atoms, 400 eV cutoff, bands to 220 eV, 150 eV response cutoff): from 34 s (32 k-points) to 53 s (6×6×6 k-mesh) on 16 vCPUs, summing to 2.1 min.", "Together these used 59 vCPU-minutes."]}}